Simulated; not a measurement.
{"formula": "Cr(O2)F2", "space_group": "C2/m", "property": "altermagnetism and spin splitting", "method": {"name": "r²SCAN+rVV10", "program": "dft", "known_error": "Its classing of a given order agreed with a second analysis for all 137 antiferromagnets in our tests, so it is as sure as the calculated order and structure."}, "notes": ["The remaining notes are on the crystal's structure and ground state.", "Without a U, the gap in r²SCAN+rVV10 of a compound with moments on an open d shell can be several times too narrow.", "r²SCAN+rVV10 can choose the wrong magnetic order, or give one to a crystal that really has none."], "caution": "The crystal's structure or ground state is in some doubt; see the notes after the results.", "values": {"is_altermagnet": false, "largest_spin_moment_within_a_sphere_μB": 2.31}, "structure": {"cell": {"a": 9.611, "b": 2.944, "c": 4.541, "beta": 110.57}, "sites": [["Cr", "2a", 0, 0, 0], ["O", "4i", 0.057, 0, 0.4523], ["F", "4i", 0.3671, 0, 0.9688]], "relaxed_in": "r²SCAN+rVV10", "starting_structure": "a calculated one from the Alexandria database"}, "ground_state": {"method": "r²SCAN+rVV10", "program": "dft", "energy_above_hull_meV_per_atom": 207, "magnetic_order": "antiferromagnetic"}, "notes_on_the_results": {"notes": ["In the calculated order, spins are opposed in all of the Cr–Cr pairs at 2.94 Å. The real crystal's pattern can be another.", "It isn't an altermagnet, since a translation takes one spin's atoms to the other's, which makes the two spins' bands the same at every k-point. None of the orders that were searched is one.", "The remaining notes are on the crystal's structure and ground state.", "The crystal's relaxation began in space group P-1 with 5 atoms in the primitive cell, and ended within 0.03 Å of the higher symmetry of space group C2/m.", "Another structure of this formula, a measured one (COD 4339750) in space group P2_1/c, lies 92 meV per atom below the crystal."]}}